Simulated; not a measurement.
{"formula": "CaNi6Cu6", "space_group": "Immm", "property": "plasma frequency and Fermi velocity", "method": {"name": "r²SCAN", "program": "The DFT code and BoltzTraP2 26.3.1", "known_error": "In our tests on 28 metals, its plasma frequencies missed the measured ones by 13% in the median and were mostly too high, most of all in the magnets Fe and FeSn, at 1.7 and 2.6 times the measured."}, "notes": ["BoltzTraP2 interpolated the bands from 12189 irreducible k-points. The sums over the Fermi surface are at 300 K, without spin–orbit coupling. The plasma frequency is Drude's, unscreened. All electrons are taken to have one mean free path λ, which isn't calculated. Correlations that make electrons heavier are left out."], "values": {"plasma_frequency_eV": 3.95, "rms_fermi_velocity_1e5_m_per_s": 3.43, "resistivity_times_mean_free_path_1e-16_ohm_m2": 11.5, "lowest_plasma_frequency_eV": 3.29, "highest_plasma_frequency_eV": 4.31, "resistivity_times_mean_free_path_along_best_axis_1e-16_ohm_m2": 9.71, "resistivity_times_mean_free_path_along_worst_axis_1e-16_ohm_m2": 16.3}, "structure": {"cell": {"a": 4.688, "b": 8.22, "c": 8.276}, "sites": [["Ca", "2a", 0, 0, 0], ["Ni", "4j", 0.5, 0, 0.2307], ["Ni", "8k", 0.25, 0.25, 0.25], ["Cu", "4g", 0, 0.3544, 0], ["Cu", "4h", 0, 0.2799, 0.5], ["Cu", "4i", 0, 0, 0.3519]], "relaxed_in": "r²SCAN", "starting_structure": "a calculated one from the Alexandria database"}, "ground_state": {"method": "r²SCAN", "program": "dft", "energy_above_hull_meV_per_atom": 48, "magnetic_order": "none"}, "notes_on_the_results": {"notes": ["The plasma frequency is 4.31 eV along a, 4.18 along b and 3.29 along c, with a root mean square of 3.95. On their own k-mesh, these sums have 0.62 states per eV and atom at the Fermi level.", "The resistivity times λ is 9.71 × 10⁻¹⁶ Ω m² along a, 10.4 along b and 16.3 along c, with a harmonic mean of 11.5."]}, "run_times": {"this_property": ["r²SCAN single point with band energies, 37 runs (13 atoms, 320 k-points): from 10 s (bands at 89 k-points) to 76 s (bands at 591 k-points) on 16 vCPUs, summing to 20 min.", "BoltzTraP2, band interpolation and Boltzmann transport, 4 runs (13 atoms, 12 bands): from 5 s (206 irreducible k-points) to 14 s (1,462 irreducible k-points) on 4 vCPUs (AMD EPYC), summing to 33 s.", "BoltzTraP2, band interpolation and Boltzmann transport, 2 runs (13 atoms, 12 bands): 71 s (4,508 irreducible k-points) and 9.6 min (12,189 irreducible k-points) on 32 vCPUs.", "Together these used 11 vCPU-hours."]}}